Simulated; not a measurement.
{"formula": "Ca5Mg4", "space_group": "C2/m", "property": "orbital make-up of the electronic states", "method": {"name": "r²SCAN, with Löwdin's projections of the states", "program": "our DFT code", "known_error": "In our tests on 61 crystals, our DFT code and VASP agreed within 0.05 eV on a centre and 1 point on a share nine times in ten, but another choice of orbitals often changes a share by 10 to 60% of itself, and typically moves a centre by 0.1 eV, or by 0.3 for an early metal's d and 0.7 for a metal's p."}, "notes": ["Our DFT code projects the states on free atoms' orbitals, made orthogonal by Löwdin's method, and our own script averages over energy, so counts and shares are approximate.", "Densities of states are of both spins, and are converged to about 5%, except beside narrow peaks and in dips. Those at the Fermi level are averaged over about 0.1 eV, so beside a steep edge they take in its tail.", "The empty d shell of Ca is projected on for the shares, and not for the counts.", "The d shell of Ca is wide enough to take in part of the neighbours' states, so its weight at the Fermi level can be too high."], "caution": "Some of these results are doubtful; see the notes after them.", "values": {"states_at_the_fermi_level_per_eV_per_atom": 0.88, "mean_states_per_eV_per_atom_in_ranges_from_the_fermi_level": {"−1.5 to 0 eV": 0.61, "−0.3 to 0 eV": 0.77, "0 to 0.3 eV": 0.84, "0 to 1.5 eV": 0.86}, "shares_at_the_fermi_level_percent": {"Ca 3d": 57, "the rest": 43}, "states_at_the_fermi_level_per_eV_per_atom_of_its_element": {"Ca 3d": 0.9}}, "structure": {"cell": {"a": 12.21, "b": 5.747, "c": 10.281, "beta": 124.89}, "sites": [["Ca", "2a", 0, 0, 0], ["Ca", "4i", 0.1261, 0, 0.4433], ["Ca", "4i", 0.2442, 0, 0.8768], ["Mg", "4i", 0.3554, 0, 0.3477], ["Mg", "4i", 0.464, 0, 0.7687]], "relaxed_in": "r²SCAN", "starting_structure": "a calculated one from the Alexandria database"}, "ground_state": {"method": "r²SCAN", "program": "our DFT code", "energy_above_hull_meV_per_atom": 47, "magnetic_order": "none"}, "notes_on_the_results": {"notes": ["This analysis names no shell of its elements.", "Within 1.5 eV of the Fermi level the density of states, per eV and atom and averaged over about 0.1 eV, is highest (0.98) at +0.90 eV. Within 1.5 eV of the Fermi level it is lowest (0.43) at −1.40 eV.", "The rest of the states lies in shells that aren't named, such as most elements' outer s, or in no orbital, as between the atoms. At the Fermi level it is so large that the named shells are a poor description. Most metals' empty p shells aren't projected on, so their neighbours' counts and shares take in part of that weight."]}, "run_times": {"this_property": ["Our DFT code, r²SCAN single point with density of states (9 atoms, 7×7×7 k-mesh, 13×13×13 k-mesh for the density of states): 41 s on 16 vCPUs (AMD EPYC)."]}}